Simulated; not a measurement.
{"formula": "NaFeVSe3", "space_group": "P2_1/m", "property": "magnetic ground state among collinear orders", "method": {"name": "r²SCAN", "program": "dft", "known_error": "On metals of V to Ni other than oxides and halides in our tests, it told rightly whether a magnet has a net moment or is an antiferromagnet in 82 of 96, made strong magnets' net moments 14% too large on average, and gave moments to 13 of 22 that have no magnetic order. Its competing phases and elements may have used any of our builds. Put on one zero, their energies agreed within 0.13 meV per atom in nine of ten, but about one magnetic run in fifty ended in another state."}, "notes": ["The moments are spins alone, and a site's is that within a sphere whose radius is about 0.4 of its atom's shortest bond.", "A label such as Se1 counts that element's sites, in the structure's order.", "Moments that are too large can reverse the polarisation's sign, as they do in iron.", "In our tests r²SCAN made most magnetic metals' net moments too large, a few by over half. A weak moment can be several times too large, and even a large one may not be real.", "Without a U, r²SCAN can turn an insulating sulfide or selenide with moments into a metal, as r²SCAN did GaV₄S₈ in our tests, though most such metals had no gap in HSE06 either."], "caution": "Some of these results are doubtful; see the notes after them.", "structure": {"cell": {"a": 7.822, "b": 3.657, "c": 9.291, "beta": 109.07}, "sites": [["Na", "2e", 0.2639, 0.25, 0.2398], ["Fe", "2e", 0.4176, 0.25, 0.9015], ["V", "2e", 0.8167, 0.25, 0.3377], ["Se", "2e", 0.4049, 0.25, 0.6433], ["Se", "2e", 0.7584, 0.25, 0.0424], ["Se", "2e", 0.9429, 0.25, 0.6326]], "relaxed_in": "r²SCAN", "starting_structure": "a calculated one from the Alexandria database"}, "values": {"magnetic_order": "ferrimagnetic", "kind_of_order_is_decided_in_this_method": false, "net_moment_μB_per_formula_unit": 1.85, "magnetisation_T": 0.17, "site_moments_μB": {"Fe": 3.18, "V": -1.73, "Se1": 0.12, "Se2": 0.12, "Se3": 0.11}, "spin_polarisation_at_fermi_level_percent": -45, "list_of_orders": [{"order": "spins opposed in none of the Fe–Fe pairs at 2.61 Å, all of the Fe–V pairs at 3.00 Å, none of the V–V pairs at 3.87 Å and half at 6.85 Å", "energy_meV_per_magnetic_atom": -0.2}, {"order": "the ground state's order (spins opposed in none of the Fe–Fe pairs at 2.61 Å, all of the Fe–V pairs at 3.00 Å, none of the V–V pairs at 3.87 Å and none at 6.85 Å)", "energy_meV_per_magnetic_atom": 0}, {"order": "spins opposed in none of the Fe–Fe pairs at 2.61 Å, all of the Fe–V pairs at 3.00 Å, all of the V–V pairs at 3.87 Å and half at 6.85 Å", "energy_meV_per_magnetic_atom": 12.4}, {"order": "spins opposed in all of the Fe–Fe pairs at 2.61 Å, all of the Fe–V pairs at 3.00 Å, none of the V–V pairs at 3.87 Å and half at 6.85 Å", "energy_meV_per_magnetic_atom": 90}]}, "ground_state": {"method": "r²SCAN", "program": "dft", "energy_above_hull_meV_per_atom": 19}, "notes_on_the_results": {"notes": ["By their coarse meshes of k-points, the list's energies can be several meV off.", "The polarisation is averaged over about 0.1 eV, and is negative since it favours the minority spin.", "The magnetic order is undecided, since the lowest states are too close to rank with confidence. One of them has opposed spins and no net moment, and the values are for another. Spins are parallel out to 2.61 Å, and opposed in all of the Fe–V pairs at 3.00 Å and in none of the Fe–Fe pairs at 3.66 Å.", "No state is clearly lower than this one, of those found from 27 collinear starts. The list's distances and energies, per Fe or V atom, are from rougher runs with fewer k-points, on the structure relaxed from parallel spins. With the two compared states relaxed and with the full k-points, the lowest of them lies 0.2 meV per Fe or V atom below this state, which is too little to count. Some spins of a parallel start turned over by themselves, so there is no relaxed parallel state to compare with. The list leaves out further states, from +14.1 up.", "It isn't a half-metal: the majority spin has a gap of 0.69 eV, but the Fermi level lies 0.27 eV below it."]}}